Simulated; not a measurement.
{"formula": "Sn5Se4", "space_group": "P2_1/c", "property": "band gap", "method": {"name": "HSE06, without phonons or spin–orbit coupling, but for the values that name the coupling", "program": "dft"}, "notes": ["HSE06's band edges were sought on its k-mesh, at points where the ground state's bands lie at or near their edges, and where its own levels pointed to a narrower gap. So a place that symmetry doesn't fix is usually taken from those bands, and is only rough.", "The change that spin–orbit coupling makes to the gap is from HSE06 made self-consistent with it.", "Coordinates of k are in the reciprocal axes of the conventional cell."], "caution": "The crystal's structure or ground state is in some doubt; see the notes after the results.", "values": {"band_gap_eV": 0.35, "gap_type": "indirect", "valence_top_at": "near k = (0.1, 0.3, −0.31)", "conduction_bottom_at": "near k = (0.05, 0, −0.1)", "least_direct_gap_eV": 0.77, "least_direct_gap_at": "near k = (0.25, 0.33, −0.07)", "band_gap_with_spin_orbit_eV": 0.35, "least_direct_gap_with_spin_orbit_eV": 0.76}, "structure": {"cell": {"a": 7.654, "b": 5.778, "c": 12.435, "beta": 109.32}, "sites": [["Sn", "2a", 0, 0, 0], ["Sn", "4e", 0.1825, 0.173, 0.7028], ["Sn", "4e", 0.3553, 0.7354, 1.0292], ["Se", "4e", 0.0967, 0.1333, 0.372], ["Se", "4e", 0.4298, 0.6148, 0.343]], "relaxed_in": "r²SCAN+rVV10", "starting_structure": "a calculated one from the Open Quantum Materials Database"}, "ground_state": {"method": "r²SCAN+rVV10", "program": "dft", "energy_above_hull_meV_per_atom": 97, "band_gap_eV": 0.19, "band_gap_with_spin_orbit_eV": 0.2, "magnetic_order": "none"}, "notes_on_the_results": {"notes": ["The remaining notes are on the crystal's structure and ground state.", "The crystal's relaxation moved far from the starting structure."], "on_the_method": {"known_error": "In our tests on 27 semiconductors to which it gave under 1 eV, HSE06 missed the measured gap by 0.2 eV on average."}}, "run_times": {"this_property": ["HSE06 single point with band energies, 3 runs (18 atoms, 36 k-points): from 44 s (bands at 14 k-points) to 74 s (bands at 15 k-points) on 32 vCPUs, summing to 3.1 min.", "HSE06 single point with band energies (18 atoms, 9 k-points, bands at 3 k-points): 31 s on 16 vCPUs (Intel Xeon).", "HSE06+SOC single point with band energies (18 atoms, 9 k-points, bands at 3 k-points): 2.7 min on 32 vCPUs (Intel Xeon).", "Together these used 3.2 vCPU-hours."]}}